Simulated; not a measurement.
{"formula": "Sc3P", "space_group": "Cmcm", "property": "magnetic ground state among collinear orders", "method": {"name": "r²SCAN", "program": "dft", "known_error": "On metals with no moment on V to Ni or in an f shell in our tests, it told rightly whether a magnet has a net moment or is an antiferromagnet in 4 of 7, gave moments to 7 of 18 that have no magnetic order, and made weak magnets' moments several times too large. Its competing phases and elements may have used any of our builds. Put on one zero, their energies agreed within 0.13 meV per atom in nine of ten, but about one magnetic run in fifty ended in another state."}, "notes": ["The moments are spins alone, and a site's is that within a sphere whose radius is about 0.4 of its atom's shortest bond.", "A label such as Sc1 counts that element's sites, in the structure's order."], "caution": "Some of these results are doubtful; see the notes after them.", "structure": {"cell": {"a": 3.662, "b": 10.908, "c": 8.221}, "sites": [["Sc", "4c", 0, 0.0684, 0.25], ["Sc", "8f", 0, 0.3593, 0.0547], ["P", "4c", 0, 0.7529, 0.25]], "relaxed_in": "r²SCAN", "starting_structure": "a calculated one from the Alexandria database"}, "values": {"magnetic_order": "antiferromagnetic", "kind_of_order_is_decided_in_this_method": true, "net_moment_μB_per_formula_unit": 0.0, "site_moments_μB": {"Sc1": [0.21, -0.21], "Sc2": [0.28, -0.28]}, "list_of_orders": [{"order": "the ground state's order (spins opposed in all of the other Sc2–Sc2 pairs at 3.22 Å)", "energy_meV_per_magnetic_atom": -2.8}, {"order": "no moments", "energy_meV_per_magnetic_atom": 0}]}, "ground_state": {"method": "r²SCAN", "program": "dft", "energy_above_hull_meV_per_atom": 0}, "notes_on_the_results": {"notes": ["By their coarse meshes of k-points, the list's energies can be several meV off.", "Spins are parallel out to 3.14 Å, and opposed in half of the Sc2–Sc2 pairs at 3.21 Å and in all of the Sc1–Sc2 pairs at 3.34 Å. DFT often gives a metal weak moments that the real one lacks, so this one's may not be real.", "This is the lowest state found from nine collinear starts. The list's distances and energies, per Sc, are from rougher runs with fewer k-points, on the structure relaxed from parallel spins. With the two compared states relaxed and with the full k-points, this state lies 6.5 meV per Sc below the state without moments."]}}